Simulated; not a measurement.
{"formula": "La2Sc3Ga4", "space_group": "P2_1/c", "property": "Bader charges", "method": {"name": "r²SCAN, with Bader's analysis of the density", "program": "our DFT code", "known_error": "In our tests on over 100 crystals, our DFT code's and VASP's mean charges of an element differed by 0.01 e in the median, and by about 0.3 e at most, in perchlorates, where our DFT code's match a calculation with all the electrons."}, "notes": ["Sites are numbered by element in the order of the structure's list, and are given only where an element's atoms differ by 0.05 e or more.", "A Bader charge is not an oxidation state: in a salt it's usually smaller, and in an alloy it also counts how the atoms share the space.", "Our own script averages the atoms' charges, and gives any maximum of the density on a bond between two like atoms of a non-metal or metalloid to those atoms.", "Electrons between the atoms, as in an electride, count as an atom's unless the density has a maximum there."], "structure": {"cell": {"a": 7.789, "b": 7.713, "c": 7.479, "beta": 107.92}, "sites": [["La", "4e", 0.3075, 0.1734, 0.4264], ["Sc", "2a", 0, 0, 0], ["Sc", "4e", 0.2486, 0.6752, 0.2509], ["Ga", "4e", -0.0003, 0.119, 0.6261], ["Ga", "4e", 0.4183, 0.54, 0.6262]], "relaxed_in": "r²SCAN", "starting_structure": "a calculated one from the Alexandria database"}, "values": {"mean_charges_e": {"La": 1.3, "Sc": 1.45, "Ga": -1.74}, "charges_of_unlike_sites_e": {"Ga1": -1.78, "Ga2": -1.7}, "mean_basin_volumes_Å3": {"La": 24.6, "Sc": 13.6, "Ga": 30.9}}, "ground_state": {"method": "r²SCAN", "program": "our DFT code", "energy_above_hull_meV_per_atom": 0, "magnetic_order": "none"}, "run_times": {"this_property": ["Our DFT code, r²SCAN single point with Bader charges (18 atoms, 240 k-points): 41 s on 16 vCPUs (AMD EPYC)."]}}